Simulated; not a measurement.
{"material": "amorphous SiO₂/largely crystalline HfO₂ with an oxide layer of 50% Dy and 50% Nb", "family": "dipole layers between amorphous silica and largely crystalline hafnia", "design": {"dopant": "Dy", "codopant": "Nb", "share": 50}, "added_cations_1e14_per_cm2": {"Dy": 3.63, "Nb": 3.63}, "method": "Learned potentials made this structure. NEP89 quenched the two films, and PET-MAD relaxed them, and then, with every mass set to 25 u, melted the middle of the stack at 5000 K, held it at 3200 K for 4.5 ps, cooled it to 1400 K in 9 ps and then to 100 K, and relaxed it. r²SCAN in our DFT code at 500 eV (PAW, Γ point, dipole correction) then relaxed it for up to 12 steps, towards 0.12 eV/Å. Atoms tagged 0 stayed where the potentials put them, and those tagged 2 moved as one body. The undoped stacks' and crystalline oxides' values were calculated beforehand in our DFT code, with the same PAW files. A threshold shift is the vacuum step of a blank, which is the same stack with a layer of HfO₂, less this stack's. The learned potential is poor for open 4f shells, so it melted Y in place of Dy, and only the DFT relaxation tells the two apart. There Dy is trivalent, with its 4f electrons held in the core, so their levels are left out of the gap.", "check_against_measurements": "This method missed its check: for six elements, differences between mean shifts were 0.32 V off, where 0.25 was allowed and predicting no change gives 0.44. That supports a large change's direction, and not its size. The other quantities are unchecked. Measured with Dy alone, in other stacks: about −0.25 V from a 1 nm cap, of which an unknown share reached the interface (Van Elshocht et al., Journal of Vacuum Science and Technology B 27, 209, 2009). No measured shift was compared for Nb.", "limits": "There is no silicon channel, gate metal or fixed charge, and the layer was put at the interface by hand. The potentials have no explicit long-range electrostatics. PET-MAD's energies favour large dipoles more than r²SCAN's do, so it probably exaggerates differences between layers. The slab's free faces can set its gap. The melt's height is fixed by an assumed volume for each oxide, which the added thickness mostly repeats.", "note": "This is one small glass. Its step scatters from glass to glass by 0.6 to 1.2 V, depending on the layer, so only the mean of many is a prediction. A state's shares are as our DFT code divides it among the atoms, and another division would give other shares.", "caution": "Some of these results are doubtful; see the notes after them.", "zero_of_the_shifts": "The blank only adds HfO₂ to HfO₂, which should shift nothing, yet its vacuum step lies 0.26 ± 0.05 V from that of the stack with no layer, for an unknown cause. So the zero of these shifts is unsure by about that much, and those from the blank were mostly more negative than the measured ones.", "threshold_shift_of_all_cells_V": {"mean": -0.308, "standard_error": 0.074, "cells": 126, "mean_from_the_stack_with_no_layer": -0.041}, "r2SCAN": {"vacuum_step_hafnia_less_silica_eV": -1.633, "slab_gap_eV": 3.336, "highest_filled_state_shares": {"Si": 0.02, "O": 0.95, "Hf": 0.01, "Dy": 0.01, "Nb": 0.0}, "lowest_empty_state_shares": {"Si": 0.0, "O": 0.32, "Hf": 0.05, "Dy": 0.0, "Nb": 0.63}, "threshold_shift_V": -0.208, "largest_force_left_eV_per_angstrom": 0.691, "dopants": {"Dy": {"effective_coordination_number": 5.09, "oxygen_bond_angstrom": 2.255, "share_of_its_oxygens_on_Si": 0.69, "share_of_its_oxygens_on_Hf": 0.31}, "Nb": {"effective_coordination_number": 4.98, "oxygen_bond_angstrom": 1.953, "share_of_its_oxygens_on_Si": 0.35, "share_of_its_oxygens_on_Hf": 0.55}}, "Si_O_Si_bridges": 41, "oxygens_on_one_Si": 14, "O_O_bonds": 0}, "structure_from_the_learned_potentials": {"cell_angstrom": [10.5, 10.5, 30.0], "elements": "Si O O O O Si Si O O O Si O Si O O Si Si O Si Si O O O O O O O Si O O Si O O O O O O O Si O Si Si O O Si O Si O O O O Si O O O O Si O O O Si O O Si O O Si O O Si Si Si O O O O Hf O O Hf Hf O O O O O Hf O O O O O Hf O O O Hf O O O O O O Hf O O Hf Hf Hf O O O O O Hf O O Hf Hf Hf O O Hf O O Hf O O O O Hf Hf O O Hf O Hf O Hf Hf O Hf Hf O Dy O Dy O Nb O O O O O O O O O O Dy Nb O O O Nb Nb Dy O", "tags": "111110100100100011010101010011010011110010011010100100100001111001011011112111211211121112121122212211112122121221111112222221212122112222122222111111111111111111111111", "positions_angstrom": [[5.976, 4.72, 11.17], [8.546, 8.144, 10.528], [2.111, 10.248, 12.634], [5.373, 0.308, 12.271], [9.394, 4.275, 13.534], [1.683, 9.349, 6.162], [9.188, 6.805, 9.877], [3.358, 4.165, 8.757], [4.925, 0.256, 5.919], [10.434, 9.174, 12.102], [9.61, 0.079, 6.346], [5.833, 0.377, 8.386], [3.051, 3.548, 11.39], [0.012, 7.313, 9.038], [5.95, 8.423, 5.59], [5.747, 9.278, 8.656], [7.76, 2.635, 10.121], [2.404, 3.018, 12.765], [7.364, 8.308, 6.434], [6.629, 2.332, 14.69], [2.105, 6.207, 8.005], [9.393, 9.034, 15.158], [8.967, 1.576, 6.168], [6.523, 3.703, 10.019], [4.511, 8.769, 7.711], [5.373, 8.738, 10.132], [7.072, 8.589, 8.017], [4.584, 9.181, 6.116], [8.911, 3.327, 11.045], [0.037, 1.254, 12.096], [1.116, 0.447, 8.467], [4.533, 4.214, 11.698], [8.209, 4.13, 6.858], [3.106, 8.949, 5.438], [8.666, 7.58, 13.119], [4.352, 6.013, 14.461], [7.289, 1.247, 10.74], [7.28, 1.862, 13.272], [8.014, 2.541, 7.09], [8.266, 6.064, 8.758], [8.848, 8.731, 12.0], [0.682, 6.831, 7.633], [0.907, 7.991, 6.555], [7.901, 9.938, 12.425], [6.896, 0.687, 12.186], [1.533, 2.036, 8.452], [8.748, 4.615, 12.043], [8.243, 2.182, 8.662], [2.082, 4.753, 10.705], [2.145, 10.183, 7.474], [6.48, 2.259, 6.682], [0.874, 10.485, 11.602], [10.131, 0.107, 7.903], [10.202, 5.732, 6.977], [7.155, 4.812, 12.293], [7.892, 6.78, 6.265], [8.597, 5.654, 7.209], [3.987, 2.076, 7.492], [8.492, 9.428, 6.026], [9.443, 5.806, 11.147], [3.768, 7.432, 13.843], [3.532, 6.754, 9.902], [5.902, 6.247, 10.658], [5.31, 1.259, 7.123], [0.48, 10.253, 5.468], [3.282, 2.295, 10.313], [3.064, 2.584, 8.69], [1.188, 10.423, 10.011], [4.261, 7.603, 12.297], [2.675, 5.5, 9.325], [4.742, 7.37, 10.769], [8.323, 7.882, 14.684], [7.246, 2.748, 20.66], [5.492, 5.518, 19.0], [1.991, 9.299, 22.748], [6.845, 8.44, 14.91], [7.237, 9.487, 19.26], [7.954, 2.394, 15.681], [8.99, 9.299, 22.746], [5.516, 6.889, 20.455], [2.01, 6.792, 20.412], [3.741, 8.973, 24.56], [1.422, 2.724, 18.43], [1.906, 5.249, 18.959], [3.572, 2.77, 20.394], [1.987, 1.326, 22.546], [1.947, 1.578, 20.389], [9.986, 4.356, 16.662], [3.729, 5.442, 20.843], [5.49, 4.048, 22.746], [2.324, 0.336, 15.321], [8.991, 4.051, 22.75], [7.235, 4.231, 19.173], [7.129, 4.653, 17.018], [3.74, 1.28, 24.5], [0.239, 6.532, 24.511], [3.742, 10.412, 23.03], [8.475, 6.38, 15.341], [7.241, 6.531, 24.506], [1.992, 4.051, 22.745], [3.773, 7.962, 20.645], [5.562, 8.253, 18.817], [3.644, 0.241, 20.9], [5.445, 1.677, 20.442], [0.243, 3.721, 24.559], [7.274, 5.446, 20.855], [5.49, 7.827, 24.136], [0.239, 10.414, 23.031], [1.498, 1.114, 16.903], [7.239, 3.721, 24.561], [0.241, 2.815, 20.662], [0.24, 8.975, 24.559], [8.988, 1.327, 22.549], [5.533, 3.046, 18.892], [3.86, 4.305, 19.066], [5.49, 0.24, 19.135], [5.397, 1.42, 15.093], [8.934, 1.62, 20.414], [9.01, 6.874, 20.447], [8.99, 7.827, 24.137], [8.992, 6.578, 22.552], [3.742, 6.531, 24.508], [5.49, 2.576, 24.136], [5.488, 1.326, 22.55], [0.24, 1.281, 24.503], [3.796, 9.443, 19.188], [7.238, 8.972, 24.561], [9.028, 8.335, 18.936], [5.488, 6.574, 22.553], [8.82, 0.396, 18.794], [8.99, 2.576, 24.135], [1.989, 7.828, 24.14], [7.252, 7.981, 20.7], [7.324, 0.225, 20.919], [0.241, 5.166, 23.037], [5.491, 9.298, 22.744], [3.741, 5.165, 23.035], [7.241, 1.28, 24.507], [0.278, 9.35, 19.183], [7.241, 5.163, 23.034], [1.989, 6.578, 22.555], [1.99, 2.576, 24.132], [7.242, 10.414, 23.033], [3.74, 3.722, 24.56], [1.025, 9.202, 14.358], [3.991, 4.328, 16.922], [8.827, 0.399, 16.478], [0.087, 1.734, 15.628], [5.24, 5.13, 15.891], [4.374, 8.725, 14.675], [9.013, 3.048, 18.873], [2.166, 0.313, 18.813], [6.253, 3.952, 14.709], [0.274, 7.904, 20.721], [0.236, 0.204, 20.758], [9.126, 5.47, 18.982], [4.07, 9.523, 17.128], [7.038, 9.693, 17.149], [0.292, 10.088, 17.211], [3.986, 0.334, 13.812], [0.155, 4.168, 19.223], [0.26, 5.372, 20.862], [2.18, 7.502, 14.051], [1.985, 8.243, 18.914], [5.567, 8.681, 16.435], [8.537, 4.503, 15.713], [0.445, 2.626, 13.584], [5.505, 6.823, 16.658]]}, "structure_after_r2SCAN": {"cell_angstrom": [10.5, 10.5, 30.0], "elements": "Si O O O O Si Si O O O Si O Si O O Si Si O Si Si O O O O O O O Si O O Si O O O O O O O Si O Si Si O O Si O Si O O O O Si O O O O Si O O O Si O O Si O O Si O O Si Si Si O O O O Hf O O Hf Hf O O O O O Hf O O O O O Hf O O O Hf O O O O O O Hf O O Hf Hf Hf O O O O O Hf O O Hf Hf Hf O O Hf O O Hf O O O O Hf Hf O O Hf O Hf O Hf Hf O Hf Hf O Dy O Dy O Nb O O O O O O O O O O Dy Nb O O O Nb Nb Dy O", "tags": "111110100100100011010101010011010011110010011010100100100001111001011011112111211211121112121122212211112122121221111112222221212122112222122222111111111111111111111111", "positions_angstrom": [[6.059, 4.814, 11.194], [8.508, 8.21, 10.402], [2.025, 10.135, 12.572], [5.235, 0.469, 12.123], [9.485, 4.316, 13.504], [1.683, 9.349, 6.162], [9.175, 6.84, 9.855], [3.358, 4.165, 8.757], [4.925, 0.256, 5.919], [10.279, 9.237, 12.085], [9.61, 0.079, 6.346], [5.833, 0.377, 8.386], [3.184, 3.53, 11.347], [0.012, 7.313, 9.038], [5.95, 8.423, 5.59], [5.747, 9.278, 8.656], [7.788, 2.75, 10.089], [2.669, 2.857, 12.728], [7.364, 8.308, 6.434], [6.36, 2.442, 14.612], [2.105, 6.207, 8.005], [9.17, 9.145, 14.907], [8.967, 1.576, 6.168], [6.632, 3.904, 9.969], [4.511, 8.769, 7.711], [5.377, 8.781, 10.133], [7.072, 8.589, 8.017], [4.584, 9.181, 6.116], [8.986, 3.38, 10.999], [0.068, 1.287, 12.13], [1.116, 0.447, 8.467], [4.636, 4.211, 11.64], [8.209, 4.13, 6.858], [3.106, 8.949, 5.438], [8.416, 7.621, 12.927], [4.185, 6.217, 14.153], [7.209, 1.427, 10.732], [7.156, 1.882, 13.291], [8.014, 2.541, 7.09], [8.266, 6.064, 8.758], [8.699, 8.809, 11.883], [0.682, 6.831, 7.633], [0.907, 7.991, 6.555], [7.746, 10.017, 12.287], [6.768, 0.795, 12.122], [1.533, 2.036, 8.452], [8.822, 4.647, 12.019], [8.243, 2.182, 8.662], [2.161, 4.745, 10.753], [2.145, 10.183, 7.474], [6.48, 2.259, 6.682], [0.797, 10.467, 11.581], [10.131, 0.107, 7.903], [10.202, 5.732, 6.977], [7.233, 4.8, 12.33], [7.892, 6.78, 6.265], [8.597, 5.654, 7.209], [3.987, 2.076, 7.492], [8.492, 9.428, 6.026], [9.466, 5.874, 11.142], [3.505, 7.644, 13.662], [3.641, 6.703, 9.79], [5.926, 6.384, 10.874], [5.31, 1.259, 7.123], [0.48, 10.253, 5.468], [3.345, 2.273, 10.281], [3.064, 2.584, 8.69], [1.147, 10.418, 10.004], [3.928, 7.789, 12.11], [2.675, 5.5, 9.325], [4.703, 7.433, 10.748], [8.117, 7.96, 14.485], [6.976, 3.127, 20.245], [5.204, 5.846, 18.578], [1.718, 9.716, 22.324], [6.62, 8.445, 14.711], [6.963, 9.852, 18.845], [7.664, 2.69, 15.593], [8.716, 9.716, 22.323], [5.229, 7.242, 20.015], [1.737, 7.187, 19.987], [3.468, 9.39, 24.137], [1.313, 3.118, 18.099], [1.622, 5.647, 18.562], [3.334, 3.148, 20.04], [1.713, 1.743, 22.123], [1.688, 1.982, 20.008], [9.973, 4.754, 16.618], [3.453, 5.832, 20.422], [5.217, 4.464, 22.323], [1.88, 1.17, 14.809], [8.718, 4.468, 22.326], [6.95, 4.586, 18.777], [6.946, 4.962, 16.606], [3.466, 1.697, 24.077], [-0.034, 6.949, 24.087], [3.468, 10.829, 22.606], [8.448, 6.475, 15.121], [6.967, 6.948, 24.082], [1.718, 4.468, 22.321], [3.498, 8.343, 20.222], [5.278, 8.62, 18.385], [3.377, 0.631, 20.48], [5.185, 2.045, 20.015], [-0.03, 4.138, 24.136], [6.978, 5.844, 20.44], [5.217, 8.244, 23.713], [-0.034, 10.831, 22.607], [1.225, 1.547, 16.642], [6.966, 4.138, 24.138], [-0.019, 3.224, 20.235], [-0.034, 9.392, 24.136], [8.715, 1.744, 22.126], [5.254, 3.389, 18.466], [3.548, 4.633, 18.668], [5.218, 0.597, 18.716], [5.262, 1.368, 15.014], [8.686, 1.998, 19.987], [8.721, 7.275, 20.034], [8.716, 8.244, 23.713], [8.718, 6.995, 22.129], [3.468, 6.948, 24.085], [5.216, 2.992, 23.712], [5.214, 1.743, 22.126], [-0.034, 1.698, 24.079], [3.507, 9.817, 18.776], [6.965, 9.389, 24.137], [8.758, 8.698, 18.519], [5.215, 6.991, 22.129], [8.663, 0.725, 18.358], [8.717, 2.993, 23.712], [1.716, 8.245, 23.716], [6.953, 8.367, 20.277], [7.073, 0.621, 20.476], [-0.033, 5.583, 22.614], [5.218, 9.714, 22.32], [3.468, 5.582, 22.611], [6.968, 1.697, 24.083], [0.003, 9.728, 18.781], [6.968, 5.58, 22.611], [1.716, 6.995, 22.132], [1.717, 2.993, 23.708], [6.968, 10.831, 22.609], [3.467, 4.139, 24.136], [0.867, 9.372, 14.381], [3.656, 4.628, 16.556], [8.604, 0.607, 16.098], [-0.304, 2.254, 15.627], [5.015, 5.358, 15.61], [4.106, 9.002, 14.4], [8.742, 3.416, 18.481], [1.821, 0.652, 18.472], [5.697, 3.931, 14.497], [0.001, 8.318, 20.303], [-0.044, 0.605, 20.366], [8.813, 5.855, 18.61], [3.711, 9.887, 16.736], [6.795, 9.985, 16.771], [0.176, 10.334, 16.687], [3.75, 0.705, 13.547], [-0.12, 4.592, 18.807], [-0.027, 5.791, 20.441], [1.938, 7.621, 14.043], [1.703, 8.6, 18.485], [5.271, 8.976, 16.115], [8.568, 4.634, 15.544], [0.656, 2.642, 13.578], [5.116, 7.134, 16.346]]}, "notes_on_the_results": {"known_limit": "Where our DFT code holds a lanthanide's 4f shell in the core, it uses pslibrary's PAW files with an added f projector. That projector was set by agreement with VASP, so a repeat in VASP isn't wholly independent. "}, "run_times": ["melt and quench of 2 cells with the learned potential PET-MAD, 64 runs (168 atoms): 1,987 to 5,715 s each on 4 vCPUs (AMD EPYC, Intel Xeon).", "r²SCAN relaxation in our DFT code, 127 runs (168 atoms): 121 to 622 s each on 16 vCPUs (AMD EPYC, Intel Xeon).", "HSE06 single point in our DFT code, 4 runs (168 atoms): 424 to 1,151 s each on 16 vCPUs (AMD EPYC, Intel Xeon)."]}